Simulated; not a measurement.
{"formula": "Ir4Zn2SnGe", "space_group": "P4/mmm", "property": "optical response and colour of a metal", "method": {"name": "r²SCAN", "program": "dft", "known_error": "In our tests on 21 metals, its reflectance near 633 nm missed the measured one by 4 percentage points in the median, but by 19 to 28 in copper, TiN and AuAl₂, and in an earlier test by 38 in VN."}, "notes": ["The spectrum is that of independent particles, without local fields or spin–orbit coupling. The free electrons' damping isn't calculated, but taken as 0.1 eV. The transitions between bands are smeared by 0.1 eV, and their lifetimes, which would smooth peaks and dips, are left out.", "A reflectance is a flat surface's at normal incidence, and the colour is that of its mirror reflection in daylight. They and ε are means over polarisations. The film is free-standing and has that mean ε, and the sunlight is AM1.5G. The sphere is far smaller than the wavelength, and a value for a range is a mean over photon energy.", "The lowest plasmon is taken as the first energy at which ε₁ rises through zero with an ε₂ under 2, or under 5 if that zero is sharp. The strongest peak of energy loss can lie far higher. Over 8 eV ε₁ often grazes zero, so the plasmon can be many eV wide, and another zero could have counted. Its energy hasn't been tested against measurement."], "structure": {"cell": {"a": 4.161, "c": 6.707}, "sites": [["Ir", "4i", 0, 0.5, 0.2324], ["Zn", "1a", 0, 0, 0], ["Zn", "1d", 0.5, 0.5, 0.5], ["Sn", "1b", 0, 0, 0.5], ["Ge", "1c", 0.5, 0.5, 0]], "relaxed_in": "r²SCAN", "starting_structure": "a calculated one from the Open Quantum Materials Database"}, "values": {"unscreened_plasma_energy_of_free_electrons_eV": 6.39, "least_unscreened_plasma_energy_over_polarisations_eV": 5.87, "polarisation_of_plasmon_and_onset": "along c", "lowest_plasmon_eV": 20.0, "interband_onset_eV": null, "reflectance_percent": {"450 nm": 43, "550 nm": 46, "633 nm": 51, "650 nm": 52}, "permittivity_at_633_nm": {"ε1": -0.3, "ε2": 13}, "interband_ε2": {"0.5 eV": 29, "0.75 eV": 19, "1 eV": 14, "1.25 eV": 12, "1.5 eV": 12, "2 eV": 12, "3 eV": 12, "5 eV": 7.9}, "plasmonic_quality_−ε1/ε2_at_633_nm": 0.02, "colour_CIELAB": {"L*": 74, "a*": 2, "b*": 4, "C*": 4}, "sunlight_absorbed_by_an_opaque_piece_percent": 42, "daylight_through_a_10_nm_film_percent": 34, "width_of_hyperbolic_range_eV": 0.0, "absorption_of_a_small_sphere_in_water_um2_per_um3": {"400 to 700 nm": 17, "700 to 1350 nm": 7.5}, "mean_interband_ε2_from_800_to_2500_nm": 16}, "ground_state": {"method": "r²SCAN", "program": "dft", "energy_above_hull_meV_per_atom": 82, "magnetic_order": "none"}, "notes_on_the_results": {"notes": ["The free electrons' plasma energy is 6.39 eV (5.9 across c and 7.3 along c). The plasmon is given for light polarised along c, where the crystal conducts best. That polarisation's ε₁ first rises through zero at 2.75 eV, but with an ε₂ of 9.2 that is too damped to count as a plasmon. The lowest zero that is sharp, or has little loss, is the plasmon at 20.00 eV.", "Up to 8 eV, the mean ε₂ of the transitions between bands has a local peak of 11 at 6.8 eV. For light polarised along c, the ε₂ of the transitions between bands is already over 1 at 0.3 eV, the lowest energy that is looked at, so no onset is given. A clear window, in which it stays under 1 just above the plasmon, is looked for only where the plasmon lies under 5 eV.", "At 633 nm, by axis, ε is 3.9 + 14i across c and −8.7 + 11i along c. Depending on the polarisation, it reflects 44% across c and 64% along c, a contrast of 20 points.", "Between 0.5 and 5 eV, a small sphere of it in water absorbs with its most prominent peak at 4.16 eV, where its cross-section for each volume is 44 μm² per μm³ and ε is 0.11 + 8.3i for the polarisation that absorbs most. The sphere's plasmon needs ε₁ near −3.5 and a small ε₂.", "From 1.47 eV to 2.74 eV, ε₁ is negative for one polarisation and positive for another, and that is the widest of several such stretches. But to count as hyperbolic it has to be larger in size than ε₂ in both, and no such range is 0.05 eV wide. Within that stretch it comes nearest at 2.21 eV, where ε is 4.6 + 14i across c and −3.4 + 10i along c."]}, "run_times": {"this_property": ["r²SCAN single point with independent-particle optics (8 atoms, 512 k-points, 119 bands, k·p interpolation between the k-points): 2.2 min on 4 vCPUs (AMD EPYC)."]}}